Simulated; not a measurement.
{"formula": "BSeF", "space_group": "R3m", "property": "band gap", "method": {"name": "HSE06, without phonons or spin–orbit coupling, but for the values that name the coupling", "program": "dft"}, "notes": ["HSE06's band edges were sought on its k-mesh, at points where the ground state's bands lie at or near their edges, and where its own levels pointed to a narrower gap. So a place that symmetry doesn't fix is usually taken from those bands, and is only rough.", "The change that spin–orbit coupling makes to the gap is from HSE06 made self-consistent with it.", "Coordinates of k are in the reciprocal axes of the conventional cell."], "values": {"band_gap_eV": 4.05, "gap_type": "indirect", "valence_top_at": "Γ", "conduction_bottom_at": "zone-boundary point k = (0, 0.5, 1)", "least_direct_gap_eV": 5.1, "least_direct_gap_at": "near k = (0, 0, 0.39)", "band_gap_with_spin_orbit_eV": 3.92, "least_direct_gap_with_spin_orbit_eV": 4.97}, "structure": {"cell": {"a": 3.276, "c": 15.352}, "sites": [["B", "3a", 0, 0, 0], ["Se", "3a", 0, 0, 0.3932], ["F", "3a", 0, 0, 0.9127]], "relaxed_in": "r²SCAN+rVV10", "starting_structure": "a calculated one from the Alexandria database"}, "ground_state": {"method": "r²SCAN+rVV10", "program": "dft", "energy_above_hull_meV_per_atom": 30, "band_gap_eV": 3.45, "magnetic_order": "none"}, "notes_on_the_results": {"on_the_method": {"known_error": "In our tests on crystals other than halides to which it gave 4 to 6 eV, HSE06 missed 14 measured band gaps by 0.4 eV on average, nearly always too narrow, and 28 edges of absorption by as much, either way."}}, "run_times": {"this_property": ["HSE06 single point with band energies (3 atoms, 108 k-points, bands at 3 k-points): 6 s on 16 vCPUs (AMD EPYC).", "r²SCAN+SOC single point with band energies (3 atoms, 108 k-points, with a search for the band edges over many further k-points): 5 s on 4 vCPUs (AMD EPYC).", "HSE06+SOC single point with band energies (3 atoms, 108 k-points, bands at 1 k-point): 15 s on 16 vCPUs (AMD EPYC).", "r²SCAN single point, 2 runs (3 atoms): 4 s (196 k-points) and 8 s (864 k-points) on 4 vCPUs (AMD EPYC).", "r²SCAN single point with band energies, 2 runs (3 atoms, 196 k-points): 6 s (bands at 150 k-points) and 6 s (bands at 39 k-points) on 4 vCPUs (AMD EPYC).", "Together these used 7.5 vCPU-minutes."]}}